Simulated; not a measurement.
{"formula": "Rb2NaAlF6", "space_group": "Fm-3m", "property": "electric field gradients and quadrupole couplings", "method": {"name": "r²SCAN", "program": "dft", "known_error": "In our tests on 74 crystals, 83 quadrupole couplings of various elements lay typically 10% from the measured ones, and within 25% four times in five, though small ones can be far off."}, "notes": ["The gradients are for atoms at rest. Vzz is the tensor's principal value of largest size.", "The remaining notes are on the crystal's structure and ground state.", "The gap of a halide in r²SCAN is typically 25 to 35% too narrow, by our tests."], "values": {"sites": {"Rb": {"Vzz_1e21_V_per_m2": 0.0}, "Na": {"Vzz_1e21_V_per_m2": 0.0}, "Al": {"Vzz_1e21_V_per_m2": 0.0}, "F": {"Vzz_1e21_V_per_m2": 6.56, "asymmetry": 0.0, "Vzz_axis": "along ⟨100⟩ (towards a neighbouring Al)"}}}, "structure": {"cell": {"a": 8.271}, "sites": [["Rb", "8c", 0.25, 0.25, 0.25], ["Na", "4a", 0, 0, 0], ["Al", "4b", 0.5, 0.5, 0.5], ["F", "24e", 0.2794, 0, 0]], "relaxed_in": "r²SCAN", "starting_structure": "a calculated one from the Materials Project"}, "ground_state": {"method": "r²SCAN", "program": "dft", "energy_above_hull_meV_per_atom": 0, "magnetic_order": "none"}, "notes_on_the_results": {"notes": ["Among the atoms of F, Vzz lies along 3 different directions.", "By Löwdin's projections, F's p orbital along the axis of Vzz holds 1.87 electrons, and the two across it 1.95 each on average. These counts move charge from anions to cations, so they compare only between sites with like neighbours, and to about 0.03 electron. In our tests an imbalance of under 0.2 electron followed the gradient poorly."]}, "run_times": {"this_property": ["r²SCAN single point with electric field gradients (10 atoms, 7×7×7 k-mesh): 5 s on 4 vCPUs (AMD EPYC).", "r²SCAN single point (10 atoms, 7×7×7 k-mesh): 6 s on 4 vCPUs (AMD EPYC).", "Together these used 44 vCPU-seconds."]}}